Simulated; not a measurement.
{"formula": "Ca2Mg3", "space_group": "P4/mmm", "property": "Bader charges", "method": {"name": "r²SCAN, with Bader's analysis of the density", "program": "our DFT code", "known_error": "In our tests on over 100 crystals, our DFT code's and VASP's mean charges of an element differed by 0.01 e in the median, and by about 0.3 e at most, in perchlorates, where our DFT code's match a calculation with all the electrons."}, "notes": ["Sites are numbered by element in the order of the structure's list, and are given only where an element's atoms differ by 0.05 e or more.", "A Bader charge is not an oxidation state: in a salt it's usually smaller, and in an alloy it also counts how the atoms share the space.", "Our own script averages the atoms' charges, and gives any maximum of the density on a bond between two like atoms of a non-metal or metalloid to those atoms.", "Electrons between the atoms, as in an electride, count as an atom's unless the density has a maximum there."], "values": {"mean_charges_e": {"Ca": 1.2, "Mg": -0.8}, "charges_of_unlike_sites_e": {"Mg1": -0.01, "Mg2": -1.2, "Mg3": -0.62, "Mg4": -1.17}, "mean_basin_volumes_Å3": {"Ca": 18.1, "Mg": 37.0}}, "structure": {"cell": {"a": 3.846, "c": 19.932}, "sites": [["Ca", "2g", 0, 0, 0.1886], ["Ca", "2g", 0, 0, 0.3955], ["Mg", "1a", 0, 0, 0], ["Mg", "1d", 0.5, 0.5, 0.5], ["Mg", "2h", 0.5, 0.5, 0.0819], ["Mg", "2h", 0.5, 0.5, 0.2918]], "relaxed_in": "r²SCAN", "starting_structure": "a calculated one from the Alexandria database"}, "ground_state": {"method": "r²SCAN", "program": "our DFT code", "energy_above_hull_meV_per_atom": 65, "magnetic_order": "none"}, "run_times": {"this_property": ["Our DFT code, r²SCAN single point with Bader charges (10 atoms, 324 k-points): 21 s on 4 vCPUs (AMD EPYC)."]}}